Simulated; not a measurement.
{"series": "The ions of RhH₃₋ₙFₙ, in the gas", "what_changes": "the number of H ligands that F replaces, n", "about": "These values are gathered from the members' own records, and the series may have further members that aren't given here. A pair of members is compared in the methods that have both. The methods disagree on it if two put it in opposite orders, each by more than any stated margin, and it's otherwise too close to tell if one is within that margin. Signs are counted likewise. A percentage is null where the mean size is within the margin. Agreement between methods doesn't show that they're right.", "quantities": [{"quantity": "the vertical ionisation energy, in eV", "methods_and_checks": ["Single points in PySCF, in a triple-zeta basis with diffuse functions (quadruple zeta for CCSD(T)), on ωB97X-D3(BJ) structures, with a shared spin–orbit shift and, unless the value is vertical, zero-point energy. A member may never have been made. The check that follows covers only the members that are marked as within it. On 24 measured vertical ionisation energies of transition metals' compounds (d⁰ and d¹⁰ halides and oxides, metallocenes and two carbonyls), ωB97M-V is off by a mean of 0.22 eV (2.3%), which passes the limit of 5% that was set beforehand, as do its trends."], "members": [{"member": "RhH3", "ωB97M-V": 9.34, "PBE0-D3(BJ)": 9.34, "r²SCAN-D4": 9.39, "B2GP-PLYP-D3(BJ)": 9.44, "CCSD(T)": 9.44}, {"member": "RhH2F", "note": "One start of RhH2F rearranged or fell apart, and ended 0.2 eV lower in the search's def2-SVP. The values are for the intact form.", "ωB97M-V": 10.07, "PBE0-D3(BJ)": 9.95, "r²SCAN-D4": 9.82, "B2GP-PLYP-D3(BJ)": 10.05, "CCSD(T)": 10.03}, {"member": "RhHF2", "ωB97M-V": 10.95, "PBE0-D3(BJ)": 10.73, "r²SCAN-D4": 10.44, "B2GP-PLYP-D3(BJ)": 10.78, "CCSD(T)": 10.84}, {"member": "RhF3", "ωB97M-V": 11.79, "PBE0-D3(BJ)": 11.54, "r²SCAN-D4": 11.15, "B2GP-PLYP-D3(BJ)": 11.57, "CCSD(T)": 11.64}], "agreement": {"margin": 0.05, "all methods": {"on_each_member's_sign": {"agree": 4, "disagree": 0}, "on_each_pair's_order": {"agree": 6, "disagree": 0}}, "PBE0-D3(BJ) against ωB97M-V": {"on_each_member's_sign": {"agree": 4, "disagree": 0}, "on_each_pair's_order": {"agree": 6, "disagree": 0}, "mean_difference": -0.147, "mean_absolute_difference_as_percent_of_the_mean_size": 1.4, "mean_absolute_difference_in_changes_between_members_as_percent_of_their_mean_size": 10.3}, "r²SCAN-D4 against ωB97M-V": {"on_each_member's_sign": {"agree": 4, "disagree": 0}, "on_each_pair's_order": {"agree": 6, "disagree": 0}, "mean_difference": -0.337, "mean_absolute_difference_as_percent_of_the_mean_size": 3.4, "mean_absolute_difference_in_changes_between_members_as_percent_of_their_mean_size": 28.3}, "B2GP-PLYP-D3(BJ) against ωB97M-V": {"on_each_member's_sign": {"agree": 4, "disagree": 0}, "on_each_pair's_order": {"agree": 6, "disagree": 0}, "mean_difference": -0.0775, "mean_absolute_difference_as_percent_of_the_mean_size": 1.2, "mean_absolute_difference_in_changes_between_members_as_percent_of_their_mean_size": 13.5}, "CCSD(T) against ωB97M-V": {"on_each_member's_sign": {"agree": 4, "disagree": 0}, "on_each_pair's_order": {"agree": 6, "disagree": 0}, "mean_difference": -0.05, "mean_absolute_difference_as_percent_of_the_mean_size": 0.9, "mean_absolute_difference_in_changes_between_members_as_percent_of_their_mean_size": 10.0}}}, {"quantity": "the adiabatic ionisation energy, in eV", "methods_and_checks": ["Single points in PySCF, in a triple-zeta basis with diffuse functions (quadruple zeta for CCSD(T)), on ωB97X-D3(BJ) structures, with a shared spin–orbit shift and, unless the value is vertical, zero-point energy. A member may never have been made. Each ion has the lowest form that any start reached. Other isomers weren't searched for, and may lie lower. The check that follows covers only the members that are marked as within it. On 23 measured adiabatic ionisation energies of transition metals' compounds (small oxides, carbonyls, Cp compounds and three monofluorides), ωB97M-V is off by a mean of 0.22 eV (2.9%), which passes the limit of 5% that was set beforehand, as do its trends."], "members": [{"member": "RhH3", "note": "RhH3⁺ has 1 new H–H contact at a bonding distance (0.85 Å). So this value isn't comparable with an intact ion's.", "ωB97M-V": 8.38, "PBE0-D3(BJ)": 8.48, "r²SCAN-D4": 8.72, "B2GP-PLYP-D3(BJ)": 8.6, "CCSD(T)": 8.6}, {"member": "RhH2F", "note": "RhH2F⁺ has 1 new H–H contact at a bonding distance (0.79 Å). So this value isn't comparable with an intact ion's. One start of RhH2F rearranged or fell apart, and ended 0.2 eV lower in the search's def2-SVP. The values are for the intact form. The doublet of RhH2F⁺ lies too close to its quartet to be sure of its spin.", "ωB97M-V": 9.3, "PBE0-D3(BJ)": 9.26, "r²SCAN-D4": 9.43, "B2GP-PLYP-D3(BJ)": 9.38, "CCSD(T)": 9.47}, {"member": "RhHF2", "ωB97M-V": 10.78, "PBE0-D3(BJ)": 10.56, "r²SCAN-D4": 10.33, "B2GP-PLYP-D3(BJ)": 10.61, "CCSD(T)": 10.68}, {"member": "RhF3", "note": "The methods disagree on the spin of RhF3⁺: the quartet is lower in PBE0-D3(BJ) and r²SCAN-D4, by up to 0.16 eV. The relaxed RhF3⁺ is taken as the doublet in every method. In r²SCAN-D4 the adiabatic ionisation energy is above the vertical one, by up to 0.13 eV in electronic energy, which a method's own lowest structures and states couldn't give. These are single points on ωB97X-D3(BJ)'s, so at least one of the two values is poor there.", "ωB97M-V": 11.64, "PBE0-D3(BJ)": 11.52, "r²SCAN-D4": 11.28, "B2GP-PLYP-D3(BJ)": 11.42, "CCSD(T)": 11.55}], "agreement": {"margin": 0.05, "all methods": {"on_each_member's_sign": {"agree": 4, "disagree": 0}, "on_each_pair's_order": {"agree": 6, "disagree": 0}}, "PBE0-D3(BJ) against ωB97M-V": {"on_each_member's_sign": {"agree": 4, "disagree": 0}, "on_each_pair's_order": {"agree": 6, "disagree": 0}, "mean_difference": -0.07, "mean_absolute_difference_as_percent_of_the_mean_size": 1.2, "mean_absolute_difference_in_changes_between_members_as_percent_of_their_mean_size": 9.2}, "r²SCAN-D4 against ωB97M-V": {"on_each_member's_sign": {"agree": 4, "disagree": 0}, "on_each_pair's_order": {"agree": 6, "disagree": 0}, "mean_difference": -0.085, "mean_absolute_difference_as_percent_of_the_mean_size": 3.2, "mean_absolute_difference_in_changes_between_members_as_percent_of_their_mean_size": 25.4}, "B2GP-PLYP-D3(BJ) against ωB97M-V": {"on_each_member's_sign": {"agree": 4, "disagree": 0}, "on_each_pair's_order": {"agree": 6, "disagree": 0}, "mean_difference": -0.0225, "mean_absolute_difference_as_percent_of_the_mean_size": 1.7, "mean_absolute_difference_in_changes_between_members_as_percent_of_their_mean_size": 13.9}, "CCSD(T) against ωB97M-V": {"on_each_member's_sign": {"agree": 4, "disagree": 0}, "on_each_pair's_order": {"agree": 6, "disagree": 0}, "mean_difference": 0.05, "mean_absolute_difference_as_percent_of_the_mean_size": 1.4, "mean_absolute_difference_in_changes_between_members_as_percent_of_their_mean_size": 10.8}}}, {"quantity": "the adiabatic electron affinity, in eV", "methods_and_checks": ["Single points in PySCF, in a triple-zeta basis with diffuse functions (quadruple zeta for CCSD(T)), on ωB97X-D3(BJ) structures, with a shared spin–orbit shift and, unless the value is vertical, zero-point energy. A member may never have been made. Each ion has the lowest form that any start reached. Other isomers weren't searched for, and may lie lower. The check that follows covers only the members that are marked as within it. On 36 measured adiabatic electron affinities of transition metals' compounds (mostly oxides and carbonyls, with only two halides), ωB97M-V is off by a mean of 0.20 eV (9.8%), which passes the limit of 12% that was set beforehand, as do its trends."], "members": [{"member": "RhH3", "ωB97M-V": 0.56, "PBE0-D3(BJ)": 0.5, "r²SCAN-D4": 0.45, "B2GP-PLYP-D3(BJ)": 0.32, "CCSD(T)": 0.4}, {"member": "RhH2F", "note": "One start of RhH2F rearranged or fell apart, and ended 0.2 eV lower in the search's def2-SVP. The values are for the intact form.", "ωB97M-V": 2.21, "PBE0-D3(BJ)": 2.2, "r²SCAN-D4": 2.15, "B2GP-PLYP-D3(BJ)": 2.27, "CCSD(T)": 2.26}, {"member": "RhHF2", "ωB97M-V": 3.0, "PBE0-D3(BJ)": 2.82, "r²SCAN-D4": 2.69, "B2GP-PLYP-D3(BJ)": 3.0, "CCSD(T)": 2.99}, {"member": "RhF3", "note": "The methods disagree on the spin of RhF3⁻: the quartet is lower in B2GP-PLYP-D3(BJ), by up to 0.04 eV. The relaxed RhF3⁻ is taken as the doublet in every method.", "ωB97M-V": 3.72, "PBE0-D3(BJ)": 3.38, "r²SCAN-D4": 3.14, "B2GP-PLYP-D3(BJ)": 3.53, "CCSD(T)": 3.59}], "agreement": {"margin": 0.05, "all methods": {"on_each_member's_sign": {"agree": 4, "disagree": 0}, "on_each_pair's_order": {"agree": 6, "disagree": 0}}, "PBE0-D3(BJ) against ωB97M-V": {"on_each_member's_sign": {"agree": 4, "disagree": 0}, "on_each_pair's_order": {"agree": 6, "disagree": 0}, "mean_difference": -0.148, "mean_absolute_difference_as_percent_of_the_mean_size": 6.2, "mean_absolute_difference_in_changes_between_members_as_percent_of_their_mean_size": 10.8}, "r²SCAN-D4 against ωB97M-V": {"on_each_member's_sign": {"agree": 4, "disagree": 0}, "on_each_pair's_order": {"agree": 6, "disagree": 0}, "mean_difference": -0.265, "mean_absolute_difference_as_percent_of_the_mean_size": 11.2, "mean_absolute_difference_in_changes_between_members_as_percent_of_their_mean_size": 17.1}, "B2GP-PLYP-D3(BJ) against ωB97M-V": {"on_each_member's_sign": {"agree": 4, "disagree": 0}, "on_each_pair's_order": {"agree": 6, "disagree": 0}, "mean_difference": -0.0925, "mean_absolute_difference_as_percent_of_the_mean_size": 5.2, "mean_absolute_difference_in_changes_between_members_as_percent_of_their_mean_size": 10.6}, "CCSD(T) against ωB97M-V": {"on_each_member's_sign": {"agree": 4, "disagree": 0}, "on_each_pair's_order": {"agree": 6, "disagree": 0}, "mean_difference": -0.0625, "mean_absolute_difference_as_percent_of_the_mean_size": 3.7, "mean_absolute_difference_in_changes_between_members_as_percent_of_their_mean_size": 7.3}}}, {"quantity": "the peak of the total cross section for ionisation by electrons, in Å²", "methods_and_checks": ["The binary-encounter-Bethe (BEB) model, on PySCF's Hartree–Fock orbitals with its threshold moved to DFT's ionisation energy, or on G₀W₀'s levels from ωB97X-D3(BJ). Both have core potentials beyond Ne. On 1 measured peak cross section of a transition metal's compound, BEB on Hartree–Fock's levels is off by 0.30 Å² (2.0%), but that is too few to judge."], "members": [{"member": "RhH3", "BEB on Hartree–Fock's levels": 7.76, "BEB on G₀W₀'s levels": 8.48}, {"member": "RhH2F", "note": "One start of RhH2F rearranged or fell apart, and ended 0.2 eV lower in the search's def2-SVP. The values are for the intact form.", "BEB on Hartree–Fock's levels": 7.02, "BEB on G₀W₀'s levels": 8.36}, {"member": "RhHF2", "BEB on Hartree–Fock's levels": 6.54, "BEB on G₀W₀'s levels": 8.13}, {"member": "RhF3", "BEB on Hartree–Fock's levels": 6.72, "BEB on G₀W₀'s levels": 8.65}], "agreement": {"BEB on G₀W₀'s levels against BEB on Hartree–Fock's levels": {"on_each_member's_sign": {"agree": 4, "disagree": 0}, "on_each_pair's_order": {"agree": 4, "disagree": 2}, "mean_difference": 1.4, "mean_absolute_difference_as_percent_of_the_mean_size": 19.9, "mean_absolute_difference_in_changes_between_members_as_percent_of_their_mean_size": 98.0}}}, {"quantity": "the mean static electronic polarisability, in Å³", "methods_and_checks": ["ωB97M-V without its VV10 term, in PySCF, with all electrons in x2c-TZVPPall and diffuse functions. The polarisability is the electronic part alone, from the dipole in small static fields. The check that follows covers only the members that are marked as within it. On 16 measured polarisabilities (of hydrides, halides, three metallocenes and OsO4), ωB97M-V is off by a mean of 0.31 Å³ (3.6%), which passes the limit of 6% that was set beforehand, as do its trends."], "members": [{"member": "RhH3", "ωB97M-V": 5.37}, {"member": "RhH2F", "note": "One start of RhH2F rearranged or fell apart, and ended 0.2 eV lower in the search's def2-SVP. The values are for the intact form.", "ωB97M-V": 5.26}, {"member": "RhHF2", "ωB97M-V": 5.2}, {"member": "RhF3", "ωB97M-V": 5.33}]}]}